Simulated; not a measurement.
{"material": "amorphous Si₀.₈In₀.₂O₁.₉ on GaN", "family": "amorphous insulators on GaN and silicon carbide", "design": {"channel": "GaN", "host": "Si", "guest": "In", "share": 0.2, "nitrogen": 0}, "what": "one periodic stack of amorphous Si₀.₈In₀.₂O₁.₉ and GaN(0001), with two interfaces", "formula": "Ga120In8H18N120O85Si32", "method": "Quenched from the melt with the learned potential PET-MAD, and partly relaxed in r²SCAN with the channel's inner planes held. The barriers use this stack's line-up, HSE06 edges for the channel, and dielectric-dependent PBE0 edges for the vibrating glass. The channel is two mirrored halves, whose backs are capped with hydrogen and face each other across a gap.", "check_against_measurements": {"summary": "Barriers for holes were compared with 18 photoemission values from three groups, mostly of simple oxides on GaN. A change of insulator within one group's values was 0.63 eV off, against 1.03 eV for predicting no change, but among the metal oxides alone it was hardly better than predicting no change. Barriers for electrons failed the same check (1.6 eV off, no better than no change), and oxynitrides, the interface's own dipole and the other properties are unchecked.", "properties": {"barrier for holes": {"bar": "missed, with an error in a change of 0.63 eV, where 0.5 was allowed and predicting no change gives 1.03", "least_change_taken_as_resolved": "0.65 eV"}}, "failed": {"barrier for electrons": "an error in a change of 1.63 eV, against a bar of 0.50 and 1.60 for predicting no change"}}, "known_limit": "Against 12 measured cases on GaN and SiC, ten of this method's conduction edges were within about 0.8 eV, as often high as low. MgO's was about 3 eV too low, and that of an oxide of Al and Ti 1.5 eV too high. So a change in the barrier for electrons between insulators was no better than predicting none.", "caveats": ["By our own rule, a cell is partly crystallised if its cations' strongest Bragg peak is over half a perfect crystal's. Glassy ones have 0.15 to 0.4 of it, and some lie between.", "The hybrid's gaps of these glasses can miss those of real films by about 2 eV either way. Silica's is 9.9 eV against a measured 8.9 (Afanas'ev and Stesmans, 2000), and MgO's barriers on GaN are 2.3 eV for holes and 0.1 for electrons, against a measured 1.2 and 2.8 (Supardan and colleagues, 2019)."], "against_photoemission": "This very pair wasn't compared. In the check's SiO₂ on GaN, the barrier for holes is within 0.1 eV of the median of 2 series of measurements (whose values span 1.2 eV). This design may miss by another amount.", "quench_ps": 14.1, "partly_crystallised": false, "strongest_bragg_peak_of_the_cations": 0.261, "barriers_ev": {"electrons": 2.85, "holes": 1.087}, "r2scan_gap_at_one_k_point_ev": 0.983, "largest_force_left_ev_angstrom": 0.039, "structure_from_learned_potential": {"lattice_angstrom": [[9.567, 5.524, 0.0], [-9.567, 5.524, 0.0], [0.0, 0.0, 47.61]], "sites_fractional": [["Ga", 0.0026, 0.5031, 0.589], ["Ga", 0.1713, 0.8391, 0.5892], ["Ga", 0.0088, 0.0179, 0.5898], ["Ga", 0.1708, 0.3412, 0.587], ["Ga", 0.3345, 0.6691, 0.5877], ["Ga", 0.3403, 0.1794, 0.5907], ["Ga", 0.5054, 0.507, 0.5874], ["Ga", 0.6729, 0.8386, 0.5875], ["Ga", 0.5137, 0.0114, 0.5909], ["Ga", 0.6616, 0.3315, 0.5887], ["Ga", 0.8376, 0.6731, 0.5847], ["Ga", 0.8376, 0.1733, 0.5879], ["N", 0.1684, 0.6723, 0.5753], ["N", 0.3416, 0.0075, 0.5784], ["N", 0.1736, 0.1756, 0.5739], ["N", 0.3381, 0.5065, 0.5747], ["N", 0.5049, 0.8376, 0.5768], ["N", 0.5018, 0.3414, 0.5744], ["N", 0.6755, 0.6771, 0.5742], ["N", 0.8362, 0.0036, 0.5757], ["N", 0.6703, 0.1714, 0.5742], ["N", 0.8328, 0.5026, 0.5769], ["N", 0.0052, 0.8436, 0.5774], ["N", 0.0031, 0.338, 0.575], ["Ga", 0.1667, 0.6672, 0.5345], ["Ga", 0.3356, 0.0022, 0.5358], ["Ga", 0.1682, 0.168, 0.5342], ["Ga", 0.3337, 0.5003, 0.534], ["Ga", 0.5005, 0.8343, 0.5349], ["Ga", 0.4993, 0.3335, 0.5343], ["Ga", 0.6669, 0.6677, 0.5333], ["Ga", 0.8341, 0.0006, 0.5345], ["Ga", 0.6665, 0.1667, 0.5342], ["Ga", 0.8328, 0.4986, 0.5346], ["Ga", 0.002, 0.8363, 0.5346], ["Ga", 0.0004, 0.3334, 0.5343], ["N", 0.0, 0.5, 0.5213], ["N", 0.1667, 0.8333, 0.5213], ["N", 0.0, 0.0, 0.5213], ["N", 0.1667, 0.3333, 0.5213], ["N", 0.3333, 0.6667, 0.5213], ["N", 0.3333, 0.1667, 0.5213], ["N", 0.5, 0.5, 0.5213], ["N", 0.6667, 0.8333, 0.5213], ["N", 0.5, 0.0, 0.5213], ["N", 0.6667, 0.3333, 0.5213], ["N", 0.8333, 0.6667, 0.5213], ["N", 0.8333, 0.1667, 0.5213], ["Ga", 0.0, 0.5, 0.4802], ["Ga", 0.1667, 0.8333, 0.4802], ["Ga", 0.0, 0.0, 0.4802], ["Ga", 0.1667, 0.3333, 0.4802], ["Ga", 0.3333, 0.6667, 0.4802], ["Ga", 0.3333, 0.1667, 0.4802], ["Ga", 0.5, 0.5, 0.4802], ["Ga", 0.6667, 0.8333, 0.4802], ["Ga", 0.5, 0.0, 0.4802], ["Ga", 0.6667, 0.3333, 0.4802], ["Ga", 0.8333, 0.6667, 0.4802], ["Ga", 0.8333, 0.1667, 0.4802], ["N", 0.1667, 0.6667, 0.4668], ["N", 0.3333, 1.0, 0.4668], ["N", 0.1667, 0.1667, 0.4668], ["N", 0.3333, 0.5, 0.4668], ["N", 0.5, 0.8333, 0.4668], ["N", 0.5, 0.3333, 0.4668], ["N", 0.6667, 0.6667, 0.4668], ["N", 0.8333, 1.0, 0.4668], ["N", 0.6667, 0.1667, 0.4668], ["N", 0.8333, 0.5, 0.4668], ["N", 0.0, 0.8333, 0.4668], ["N", 1.0, 0.3333, 0.4668], ["Ga", 0.1667, 0.6667, 0.4257], ["Ga", 0.3333, 1.0, 0.4257], ["Ga", 0.1667, 0.1667, 0.4257], ["Ga", 0.3333, 0.5, 0.4257], ["Ga", 0.5, 0.8333, 0.4257], ["Ga", 0.5, 0.3333, 0.4257], ["Ga", 0.6667, 0.6667, 0.4257], ["Ga", 0.8333, 1.0, 0.4257], ["Ga", 0.6667, 0.1667, 0.4257], ["Ga", 0.8333, 0.5, 0.4257], ["Ga", 0.0, 0.8333, 0.4257], ["Ga", 1.0, 0.3333, 0.4257], ["N", 0.0, 0.5, 0.4122], ["N", 0.1667, 0.8333, 0.4122], ["N", 0.0, 0.0, 0.4122], ["N", 0.1667, 0.3333, 0.4122], ["N", 0.3333, 0.6667, 0.4122], ["N", 0.3333, 0.1667, 0.4122], ["N", 0.5, 0.5, 0.4122], ["N", 0.6667, 0.8333, 0.4122], ["N", 0.5, 0.0, 0.4122], ["N", 0.6667, 0.3333, 0.4122], ["N", 0.8333, 0.6667, 0.4122], ["N", 0.8333, 0.1667, 0.4122], ["Ga", 0.0, 0.5, 0.3711], ["Ga", 0.1667, 0.8333, 0.3711], ["Ga", 0.0, 0.0, 0.3711], ["Ga", 0.1667, 0.3333, 0.3711], ["Ga", 0.3333, 0.6667, 0.3711], ["Ga", 0.3333, 0.1667, 0.3711], ["Ga", 0.5, 0.5, 0.3711], ["Ga", 0.6667, 0.8333, 0.3711], ["Ga", 0.5, 0.0, 0.3711], ["Ga", 0.6667, 0.3333, 0.3711], ["Ga", 0.8333, 0.6667, 0.3711], ["Ga", 0.8333, 0.1667, 0.3711], ["N", 0.1667, 0.6667, 0.3577], ["N", 0.3333, 1.0, 0.3577], ["N", 0.1667, 0.1667, 0.3577], ["N", 0.3333, 0.5, 0.3577], ["N", 0.5, 0.8333, 0.3577], ["N", 0.5, 0.3333, 0.3577], ["N", 0.6667, 0.6667, 0.3577], ["N", 0.8333, 1.0, 0.3577], ["N", 0.6667, 0.1667, 0.3577], ["N", 0.8333, 0.5, 0.3577], ["N", 0.0, 0.8333, 0.3577], ["N", 1.0, 0.3333, 0.3577], ["H", 0.3333, 1.0, 0.3362], ["H", 0.1667, 0.1667, 0.3362], ["H", 0.3333, 0.5, 0.3362], ["H", 0.5, 0.8333, 0.3362], ["H", 0.6667, 0.6667, 0.3362], ["H", 0.6667, 0.1667, 0.3362], ["H", 0.8333, 0.5, 0.3362], ["H", 0.0, 0.8333, 0.3362], ["H", 1.0, 0.3333, 0.3362], ["Ga", 0.9996, 0.4958, 0.9999], ["Ga", 0.1629, 0.8339, 0.0014], ["Ga", 0.9916, 0.9943, 0.0056], ["Ga", 0.1565, 0.3271, 0.9992], ["Ga", 0.333, 0.6628, 0.0015], ["Ga", 0.3385, 0.1865, 0.0002], ["Ga", 0.4877, 0.4958, 0.9988], ["Ga", 0.6629, 0.8219, 0.9965], ["Ga", 0.4953, 0.9993, 0.0003], ["Ga", 0.6639, 0.3245, 0.9958], ["Ga", 0.8185, 0.6478, 0.9969], ["Ga", 0.8315, 0.1656, 0.9996], ["N", 0.1668, 0.6678, 0.0135], ["N", 0.3318, 0.0087, 0.0122], ["N", 0.1618, 0.1613, 0.0132], ["N", 0.3206, 0.4915, 0.0145], ["N", 0.5, 0.8341, 0.012], ["N", 0.5098, 0.3386, 0.0138], ["N", 0.6639, 0.6607, 0.013], ["N", 0.8267, 0.9964, 0.0135], ["N", 0.6619, 0.1612, 0.0128], ["N", 0.8295, 0.4905, 0.0122], ["N", 0.9887, 0.8232, 0.0117], ["N", 0.9951, 0.3292, 0.0152], ["Ga", 0.1663, 0.6654, 0.0545], ["Ga", 0.3341, 0.0022, 0.0542], ["Ga", 0.1673, 0.1677, 0.055], ["Ga", 0.3319, 0.4984, 0.0548], ["Ga", 0.5011, 0.8338, 0.0539], ["Ga", 0.5032, 0.3351, 0.0543], ["Ga", 0.6667, 0.666, 0.0536], ["Ga", 0.8306, 1.0, 0.0547], ["Ga", 0.6667, 0.1673, 0.0539], ["Ga", 0.8321, 0.4978, 0.0533], ["Ga", 0.9974, 0.8299, 0.0545], ["Ga", 0.9996, 0.333, 0.0548], ["N", 0.0, 0.5, 0.068], ["N", 0.1667, 0.8333, 0.068], ["N", 0.0, 0.0, 0.068], ["N", 0.1667, 0.3333, 0.068], ["N", 0.3333, 0.6667, 0.068], ["N", 0.3333, 0.1667, 0.068], ["N", 0.5, 0.5, 0.068], ["N", 0.6667, 0.8333, 0.068], ["N", 0.5, 0.0, 0.068], ["N", 0.6667, 0.3333, 0.068], ["N", 0.8333, 0.6667, 0.068], ["N", 0.8333, 0.1667, 0.068], ["Ga", 0.0, 0.5, 0.1091], ["Ga", 0.1667, 0.8333, 0.1091], ["Ga", 0.0, 0.0, 0.1091], ["Ga", 0.1667, 0.3333, 0.1091], ["Ga", 0.3333, 0.6667, 0.1091], ["Ga", 0.3333, 0.1667, 0.1091], ["Ga", 0.5, 0.5, 0.1091], ["Ga", 0.6667, 0.8333, 0.1091], ["Ga", 0.5, 0.0, 0.1091], ["Ga", 0.6667, 0.3333, 0.1091], ["Ga", 0.8333, 0.6667, 0.1091], ["Ga", 0.8333, 0.1667, 0.1091], ["N", 0.1667, 0.6667, 0.1225], ["N", 0.3333, 1.0, 0.1225], ["N", 0.1667, 0.1667, 0.1225], ["N", 0.3333, 0.5, 0.1225], ["N", 0.5, 0.8333, 0.1225], ["N", 0.5, 0.3333, 0.1225], ["N", 0.6667, 0.6667, 0.1225], ["N", 0.8333, 1.0, 0.1225], ["N", 0.6667, 0.1667, 0.1225], ["N", 0.8333, 0.5, 0.1225], ["N", 0.0, 0.8333, 0.1225], ["N", 1.0, 0.3333, 0.1225], ["Ga", 0.1667, 0.6667, 0.1637], ["Ga", 0.3333, 1.0, 0.1637], ["Ga", 0.1667, 0.1667, 0.1637], ["Ga", 0.3333, 0.5, 0.1637], ["Ga", 0.5, 0.8333, 0.1637], ["Ga", 0.5, 0.3333, 0.1637], ["Ga", 0.6667, 0.6667, 0.1637], ["Ga", 0.8333, 1.0, 0.1637], ["Ga", 0.6667, 0.1667, 0.1637], ["Ga", 0.8333, 0.5, 0.1637], ["Ga", 0.0, 0.8333, 0.1637], ["Ga", 1.0, 0.3333, 0.1637], ["N", 0.0, 0.5, 0.1771], ["N", 0.1667, 0.8333, 0.1771], ["N", 0.0, 0.0, 0.1771], ["N", 0.1667, 0.3333, 0.1771], ["N", 0.3333, 0.6667, 0.1771], ["N", 0.3333, 0.1667, 0.1771], ["N", 0.5, 0.5, 0.1771], ["N", 0.6667, 0.8333, 0.1771], ["N", 0.5, 0.0, 0.1771], ["N", 0.6667, 0.3333, 0.1771], ["N", 0.8333, 0.6667, 0.1771], ["N", 0.8333, 0.1667, 0.1771], ["Ga", 0.0, 0.5, 0.2182], ["Ga", 0.1667, 0.8333, 0.2182], ["Ga", 0.0, 0.0, 0.2182], ["Ga", 0.1667, 0.3333, 0.2182], ["Ga", 0.3333, 0.6667, 0.2182], ["Ga", 0.3333, 0.1667, 0.2182], ["Ga", 0.5, 0.5, 0.2182], ["Ga", 0.6667, 0.8333, 0.2182], ["Ga", 0.5, 0.0, 0.2182], ["Ga", 0.6667, 0.3333, 0.2182], ["Ga", 0.8333, 0.6667, 0.2182], ["Ga", 0.8333, 0.1667, 0.2182], ["N", 0.1667, 0.6667, 0.2316], ["N", 0.3333, 1.0, 0.2316], ["N", 0.1667, 0.1667, 0.2316], ["N", 0.3333, 0.5, 0.2316], ["N", 0.5, 0.8333, 0.2316], ["N", 0.5, 0.3333, 0.2316], ["N", 0.6667, 0.6667, 0.2316], ["N", 0.8333, 1.0, 0.2316], ["N", 0.6667, 0.1667, 0.2316], ["N", 0.8333, 0.5, 0.2316], ["N", 0.0, 0.8333, 0.2316], ["N", 1.0, 0.3333, 0.2316], ["H", 0.3333, 1.0, 0.2531], ["H", 0.1667, 0.1667, 0.2531], ["H", 0.3333, 0.5, 0.2531], ["H", 0.5, 0.8333, 0.2531], ["H", 0.6667, 0.6667, 0.2531], ["H", 0.6667, 0.1667, 0.2531], ["H", 0.8333, 0.5, 0.2531], ["H", 0.0, 0.8333, 0.2531], ["H", 1.0, 0.3333, 0.2531], ["O", 0.5576, 0.5743, 0.6222], ["O", 0.0586, 0.173, 0.8895], ["O", 0.8766, 0.9191, 0.6886], ["O", 0.7468, 0.8713, 0.9616], ["O", 0.7907, 0.2567, 0.7771], ["Si", 0.9413, 0.4951, 0.6549], ["O", 0.7673, 0.2349, 0.7223], ["O", 0.9008, 0.3667, 0.6766], ["O", 0.0661, 0.6837, 0.7791], ["O", 0.7404, 0.0014, 0.814], ["O", 0.3338, 0.2043, 0.7636], ["In", 0.8976, 0.1476, 0.7889], ["O", 0.168, 0.8317, 0.6285], ["O", 0.9914, 0.3395, 0.9173], ["Si", 0.7064, 0.8271, 0.9293], ["O", 0.6046, 0.2971, 0.7523], ["Si", 0.2584, 0.5205, 0.6488], ["Si", 0.7605, 0.2314, 0.6888], ["Si", 0.9866, 0.329, 0.9511], ["O", 0.648, 0.0988, 0.9153], ["Si", 0.6278, 0.3383, 0.6512], ["O", 0.4594, 0.9756, 0.9576], ["O", 0.2878, 0.265, 0.8636], ["O", 0.1885, 0.0208, 0.8909], ["O", 0.0894, 0.4088, 0.8662], ["O", 0.9771, 0.3232, 0.8167], ["O", 0.1665, 0.2214, 0.6725], ["O", 0.7524, 0.4846, 0.9054], ["Si", 0.3747, 0.3781, 0.9383], ["Si", 0.5387, 0.5464, 0.6556], ["O", 0.7698, 0.5061, 0.8021], ["O", 0.4897, 0.6366, 0.9728], ["Si", 0.2036, 0.1758, 0.8909], ["Si", 0.3121, 0.9856, 0.8968], ["O", 0.8424, 0.1752, 0.8756], ["O", 0.1503, 0.9298, 0.6757], ["Si", 0.2993, 0.84, 0.9475], ["O", 0.2507, 0.4975, 0.82], ["O", 0.2388, 0.3733, 0.755], ["In", 0.2481, 0.6655, 0.7095], ["O", 0.0137, 0.4793, 0.9624], ["O", 0.0179, 0.4934, 0.6261], ["O", 0.1067, 0.1062, 0.7325], ["Si", 0.7912, 0.631, 0.8229], ["Si", 0.4624, 0.2855, 0.741], ["O", 0.6967, 0.6955, 0.8122], ["O", 0.4785, 0.6145, 0.774], ["O", 0.0683, 0.5823, 0.8288], ["O", 0.4858, 0.4422, 0.7359], ["O", 0.2341, 0.8596, 0.8177], ["Si", 0.7022, 0.0332, 0.6438], ["Si", 0.7102, 0.4411, 0.8726], ["In", 0.6581, 0.8129, 0.7846], ["Si", 0.4186, 0.6471, 0.944], ["O", 0.5357, 0.7623, 0.9238], ["Si", 0.7181, 0.0451, 0.8919], ["O", 0.1935, 0.3731, 0.6279], ["O", 0.5108, 0.7812, 0.8199], ["O", 0.7329, 0.0807, 0.6761], ["In", 0.2249, 0.1116, 0.6975], ["O", 0.3144, 0.7037, 0.9563], ["O", 0.0763, 0.1432, 0.7852], ["In", 0.8115, 0.3626, 0.8171], ["O", 0.6027, 0.2489, 0.9591], ["O", 0.7459, 0.712, 0.9189], ["In", 0.3421, 0.8375, 0.6507], ["O", 0.5374, 0.4597, 0.93], ["O", 0.9593, 0.7471, 0.8225], ["O", 0.6704, 0.6798, 0.6698], ["In", 0.4563, 0.5708, 0.8188], ["Si", 0.551, 0.1244, 0.937], ["Si", 0.0841, 0.7198, 0.8123], ["O", 0.1767, 0.8454, 0.9634], ["O", 0.7692, 0.571, 0.9612], ["Si", 0.1889, 0.2081, 0.7609], ["O", 0.7955, 0.3746, 0.8588], ["Si", 0.0529, 0.8091, 0.655], ["O", 0.8022, 0.1647, 0.6248], ["O", 0.3915, 0.8446, 0.6894], ["O", 0.1067, 0.2957, 0.9624], ["Si", 0.7608, 0.3244, 0.7493], ["O", 0.8734, 0.487, 0.7451], ["O", 0.9146, 0.8104, 0.6416], ["O", 0.5712, 0.2541, 0.6217], ["O", 0.359, 0.9573, 0.8669], ["O", 0.1662, 0.5456, 0.6709], ["O", 0.7848, 0.4638, 0.6434], ["O", 0.8369, 0.2004, 0.9621], ["O", 0.3217, 0.6572, 0.6265], ["Si", 0.1061, 0.4556, 0.8335], ["O", 0.0265, 0.0988, 0.6241], ["Si", 0.985, 0.6557, 0.7489], ["O", 0.1003, 0.6983, 0.7247], ["Si", 0.9985, 0.2799, 0.8873], ["O", 0.3265, 0.494, 0.9311], ["O", 0.6293, 0.2381, 0.6753], ["Si", 0.7064, 0.5567, 0.93], ["O", 0.7777, 0.9574, 0.908], ["O", 0.7923, 0.9652, 0.7582], ["O", 0.467, 0.3977, 0.8213], ["O", 0.5132, 0.0162, 0.8224], ["O", 0.7302, 0.8989, 0.6385], ["In", 0.9103, 0.9183, 0.7316], ["Si", 0.5977, 0.9383, 0.8328], ["O", 0.2994, 0.202, 0.6265], ["Si", 0.42, 0.2839, 0.8454], ["O", 0.5445, 0.3246, 0.8681], ["Si", 0.3937, 0.5106, 0.7477], ["O", 0.9048, 0.7438, 0.7455], ["O", 0.5355, 0.4031, 0.6628], ["O", 0.3663, 0.3326, 0.9713], ["O", 0.6161, 0.9489, 0.8664], ["O", 0.4172, 0.1973, 0.7122], ["O", 0.3912, 0.5299, 0.6646], ["O", 0.2769, 0.8445, 0.9144], ["O", 0.3749, 0.6023, 0.7243], ["O", 0.2824, 0.2451, 0.9197], ["Si", 0.1695, 0.2114, 0.6397], ["O", 0.7413, 0.5812, 0.8551], ["Si", 0.8003, 0.8309, 0.6617], ["Si", 0.3626, 0.9898, 0.8337], ["O", 0.003, 0.6545, 0.6666], ["O", 0.4288, 0.112, 0.916], ["O", 0.5395, 0.9746, 0.6297], ["O", 0.3673, 0.1356, 0.8292]]}, "structure_after_r2scan": {"lattice_angstrom": [[9.567, 5.524, 0.0], [-9.567, 5.524, 0.0], [0.0, 0.0, 47.61]], "sites_fractional": [["Ga", 0.0023, 0.5011, 0.5899], ["Ga", 0.1706, 0.8367, 0.5894], ["Ga", 0.008, 0.0152, 0.5902], ["Ga", 0.1706, 0.3395, 0.5875], ["Ga", 0.3341, 0.6671, 0.5888], ["Ga", 0.3394, 0.1766, 0.591], ["Ga", 0.5054, 0.5056, 0.588], ["Ga", 0.6727, 0.8364, 0.5889], ["Ga", 0.5134, 0.009, 0.5916], ["Ga", 0.6619, 0.33, 0.5893], ["Ga", 0.8371, 0.6716, 0.5858], ["Ga", 0.8372, 0.1714, 0.5885], ["N", 0.1681, 0.67, 0.5756], ["N", 0.3416, 0.0056, 0.5785], ["N", 0.173, 0.1743, 0.5743], ["N", 0.338, 0.505, 0.5751], ["N", 0.5045, 0.8356, 0.5772], ["N", 0.5017, 0.3395, 0.5748], ["N", 0.675, 0.6753, 0.5745], ["N", 0.8359, 0.0016, 0.576], ["N", 0.67, 0.1695, 0.5747], ["N", 0.8331, 0.5015, 0.5773], ["N", 0.0047, 0.8415, 0.5774], ["N", 0.003, 0.3361, 0.5752], ["Ga", 0.1668, 0.6669, 0.5349], ["Ga", 0.3357, 0.002, 0.536], ["Ga", 0.168, 0.1679, 0.5345], ["Ga", 0.3336, 0.5003, 0.5344], ["Ga", 0.5006, 0.834, 0.5353], ["Ga", 0.4993, 0.3334, 0.5346], ["Ga", 0.6671, 0.6679, 0.5337], ["Ga", 0.8339, 0.0003, 0.5349], ["Ga", 0.6665, 0.1664, 0.5345], ["Ga", 0.8329, 0.4988, 0.5349], ["Ga", 0.0017, 0.8359, 0.5349], ["Ga", 0.0003, 0.3332, 0.5346], ["N", 0.0, 0.5, 0.5213], ["N", 0.1667, 0.8333, 0.5213], ["N", 0.0, 0.0, 0.5213], ["N", 0.1667, 0.3333, 0.5213], ["N", 0.3333, 0.6667, 0.5213], ["N", 0.3333, 0.1667, 0.5213], ["N", 0.5, 0.5, 0.5213], ["N", 0.6667, 0.8333, 0.5213], ["N", 0.5, 0.0, 0.5213], ["N", 0.6667, 0.3333, 0.5213], ["N", 0.8333, 0.6667, 0.5213], ["N", 0.8333, 0.1667, 0.5213], ["Ga", 0.0, 0.5, 0.4802], ["Ga", 0.1667, 0.8333, 0.4802], ["Ga", 0.0, 0.0, 0.4802], ["Ga", 0.1667, 0.3333, 0.4802], ["Ga", 0.3333, 0.6667, 0.4802], ["Ga", 0.3333, 0.1667, 0.4802], ["Ga", 0.5, 0.5, 0.4802], ["Ga", 0.6667, 0.8333, 0.4802], ["Ga", 0.5, 0.0, 0.4802], ["Ga", 0.6667, 0.3333, 0.4802], ["Ga", 0.8333, 0.6667, 0.4802], ["Ga", 0.8333, 0.1667, 0.4802], ["N", 0.1667, 0.6667, 0.4668], ["N", 0.3333, 1.0, 0.4668], ["N", 0.1667, 0.1667, 0.4668], ["N", 0.3333, 0.5, 0.4668], ["N", 0.5, 0.8333, 0.4668], ["N", 0.5, 0.3333, 0.4668], ["N", 0.6667, 0.6667, 0.4668], ["N", 0.8333, 1.0, 0.4668], ["N", 0.6667, 0.1667, 0.4668], ["N", 0.8333, 0.5, 0.4668], ["N", 0.0, 0.8333, 0.4668], ["N", 1.0, 0.3333, 0.4668], ["Ga", 0.1667, 0.6667, 0.4257], ["Ga", 0.3333, 1.0, 0.4257], ["Ga", 0.1667, 0.1667, 0.4257], ["Ga", 0.3333, 0.5, 0.4257], ["Ga", 0.5, 0.8333, 0.4257], ["Ga", 0.5, 0.3333, 0.4257], ["Ga", 0.6667, 0.6667, 0.4257], ["Ga", 0.8333, 1.0, 0.4257], ["Ga", 0.6667, 0.1667, 0.4257], ["Ga", 0.8333, 0.5, 0.4257], ["Ga", 0.0, 0.8333, 0.4257], ["Ga", 1.0, 0.3333, 0.4257], ["N", 0.0, 0.5, 0.4122], ["N", 0.1667, 0.8333, 0.4122], ["N", 0.0, 0.0, 0.4122], ["N", 0.1667, 0.3333, 0.4122], ["N", 0.3333, 0.6667, 0.4122], ["N", 0.3333, 0.1667, 0.4122], ["N", 0.5, 0.5, 0.4122], ["N", 0.6667, 0.8333, 0.4122], ["N", 0.5, 0.0, 0.4122], ["N", 0.6667, 0.3333, 0.4122], ["N", 0.8333, 0.6667, 0.4122], ["N", 0.8333, 0.1667, 0.4122], ["Ga", 0.0, 0.5, 0.3711], ["Ga", 0.1667, 0.8333, 0.3711], ["Ga", 0.0, 0.0, 0.3711], ["Ga", 0.1667, 0.3333, 0.3711], ["Ga", 0.3333, 0.6667, 0.3711], ["Ga", 0.3333, 0.1667, 0.3711], ["Ga", 0.5, 0.5, 0.3711], ["Ga", 0.6667, 0.8333, 0.3711], ["Ga", 0.5, 0.0, 0.3711], ["Ga", 0.6667, 0.3333, 0.3711], ["Ga", 0.8333, 0.6667, 0.3711], ["Ga", 0.8333, 0.1667, 0.3711], ["N", 0.1667, 0.6667, 0.3577], ["N", 0.3333, 1.0, 0.3577], ["N", 0.1667, 0.1667, 0.3577], ["N", 0.3333, 0.5, 0.3577], ["N", 0.5, 0.8333, 0.3577], ["N", 0.5, 0.3333, 0.3577], ["N", 0.6667, 0.6667, 0.3577], ["N", 0.8333, 1.0, 0.3577], ["N", 0.6667, 0.1667, 0.3577], ["N", 0.8333, 0.5, 0.3577], ["N", 0.0, 0.8333, 0.3577], ["N", 1.0, 0.3333, 0.3577], ["H", 0.3333, 1.0, 0.3362], ["H", 0.1667, 0.1667, 0.3362], ["H", 0.3333, 0.5, 0.3362], ["H", 0.5, 0.8333, 0.3362], ["H", 0.6667, 0.6667, 0.3362], ["H", 0.6667, 0.1667, 0.3362], ["H", 0.8333, 0.5, 0.3362], ["H", 0.0, 0.8333, 0.3362], ["H", 1.0, 0.3333, 0.3362], ["Ga", 0.9994, 0.4936, 0.0001], ["Ga", 0.1619, 0.8316, 0.0019], ["Ga", 0.9906, 0.9929, 0.005], ["Ga", 0.1562, 0.3247, 0.0], ["Ga", 0.3315, 0.6608, 0.0018], ["Ga", 0.3382, 0.1837, 0.0003], ["Ga", 0.4878, 0.4928, 0.9989], ["Ga", 0.6631, 0.8201, 0.9971], ["Ga", 0.4953, 0.9982, 0.0003], ["Ga", 0.6629, 0.3246, 0.9953], ["Ga", 0.8148, 0.643, 0.9975], ["Ga", 0.8304, 0.1643, 0.0002], ["N", 0.1659, 0.6656, 0.0139], ["N", 0.3312, 0.0064, 0.0124], ["N", 0.1613, 0.1588, 0.0136], ["N", 0.321, 0.4906, 0.0145], ["N", 0.4993, 0.8319, 0.012], ["N", 0.5093, 0.3365, 0.0141], ["N", 0.6632, 0.6592, 0.0136], ["N", 0.8263, 0.9951, 0.0137], ["N", 0.6611, 0.1607, 0.013], ["N", 0.8301, 0.4888, 0.0126], ["N", 0.9873, 0.8214, 0.0116], ["N", 0.9948, 0.3277, 0.0157], ["Ga", 0.166, 0.665, 0.0546], ["Ga", 0.3342, 0.0022, 0.0541], ["Ga", 0.1671, 0.1671, 0.0549], ["Ga", 0.332, 0.4985, 0.0548], ["Ga", 0.5011, 0.8337, 0.0538], ["Ga", 0.5034, 0.3351, 0.0542], ["Ga", 0.6666, 0.6659, 0.0538], ["Ga", 0.8309, 1.0, 0.0546], ["Ga", 0.6664, 0.1674, 0.0538], ["Ga", 0.8321, 0.4974, 0.0534], ["Ga", 0.9969, 0.8297, 0.0543], ["Ga", 0.9995, 0.333, 0.055], ["N", 0.0, 0.5, 0.068], ["N", 0.1667, 0.8333, 0.068], ["N", 0.0, 0.0, 0.068], ["N", 0.1667, 0.3333, 0.068], ["N", 0.3333, 0.6667, 0.068], ["N", 0.3333, 0.1667, 0.068], ["N", 0.5, 0.5, 0.068], ["N", 0.6667, 0.8333, 0.068], ["N", 0.5, 0.0, 0.068], ["N", 0.6667, 0.3333, 0.068], ["N", 0.8333, 0.6667, 0.068], ["N", 0.8333, 0.1667, 0.068], ["Ga", 0.0, 0.5, 0.1091], ["Ga", 0.1667, 0.8333, 0.1091], ["Ga", 0.0, 0.0, 0.1091], ["Ga", 0.1667, 0.3333, 0.1091], ["Ga", 0.3333, 0.6667, 0.1091], ["Ga", 0.3333, 0.1667, 0.1091], ["Ga", 0.5, 0.5, 0.1091], ["Ga", 0.6667, 0.8333, 0.1091], ["Ga", 0.5, 0.0, 0.1091], ["Ga", 0.6667, 0.3333, 0.1091], ["Ga", 0.8333, 0.6667, 0.1091], ["Ga", 0.8333, 0.1667, 0.1091], ["N", 0.1667, 0.6667, 0.1225], ["N", 0.3333, 1.0, 0.1225], ["N", 0.1667, 0.1667, 0.1225], ["N", 0.3333, 0.5, 0.1225], ["N", 0.5, 0.8333, 0.1225], ["N", 0.5, 0.3333, 0.1225], ["N", 0.6667, 0.6667, 0.1225], ["N", 0.8333, 1.0, 0.1225], ["N", 0.6667, 0.1667, 0.1225], ["N", 0.8333, 0.5, 0.1225], ["N", 0.0, 0.8333, 0.1225], ["N", 1.0, 0.3333, 0.1225], ["Ga", 0.1667, 0.6667, 0.1637], ["Ga", 0.3333, 1.0, 0.1637], ["Ga", 0.1667, 0.1667, 0.1637], ["Ga", 0.3333, 0.5, 0.1637], ["Ga", 0.5, 0.8333, 0.1637], ["Ga", 0.5, 0.3333, 0.1637], ["Ga", 0.6667, 0.6667, 0.1637], ["Ga", 0.8333, 1.0, 0.1637], ["Ga", 0.6667, 0.1667, 0.1637], ["Ga", 0.8333, 0.5, 0.1637], ["Ga", 0.0, 0.8333, 0.1637], ["Ga", 1.0, 0.3333, 0.1637], ["N", 0.0, 0.5, 0.1771], ["N", 0.1667, 0.8333, 0.1771], ["N", 0.0, 0.0, 0.1771], ["N", 0.1667, 0.3333, 0.1771], ["N", 0.3333, 0.6667, 0.1771], ["N", 0.3333, 0.1667, 0.1771], ["N", 0.5, 0.5, 0.1771], ["N", 0.6667, 0.8333, 0.1771], ["N", 0.5, 0.0, 0.1771], ["N", 0.6667, 0.3333, 0.1771], ["N", 0.8333, 0.6667, 0.1771], ["N", 0.8333, 0.1667, 0.1771], ["Ga", 0.0, 0.5, 0.2182], ["Ga", 0.1667, 0.8333, 0.2182], ["Ga", 0.0, 0.0, 0.2182], ["Ga", 0.1667, 0.3333, 0.2182], ["Ga", 0.3333, 0.6667, 0.2182], ["Ga", 0.3333, 0.1667, 0.2182], ["Ga", 0.5, 0.5, 0.2182], ["Ga", 0.6667, 0.8333, 0.2182], ["Ga", 0.5, 0.0, 0.2182], ["Ga", 0.6667, 0.3333, 0.2182], ["Ga", 0.8333, 0.6667, 0.2182], ["Ga", 0.8333, 0.1667, 0.2182], ["N", 0.1667, 0.6667, 0.2316], ["N", 0.3333, 1.0, 0.2316], ["N", 0.1667, 0.1667, 0.2316], ["N", 0.3333, 0.5, 0.2316], ["N", 0.5, 0.8333, 0.2316], ["N", 0.5, 0.3333, 0.2316], ["N", 0.6667, 0.6667, 0.2316], ["N", 0.8333, 1.0, 0.2316], ["N", 0.6667, 0.1667, 0.2316], ["N", 0.8333, 0.5, 0.2316], ["N", 0.0, 0.8333, 0.2316], ["N", 1.0, 0.3333, 0.2316], ["H", 0.3333, 1.0, 0.2531], ["H", 0.1667, 0.1667, 0.2531], ["H", 0.3333, 0.5, 0.2531], ["H", 0.5, 0.8333, 0.2531], ["H", 0.6667, 0.6667, 0.2531], ["H", 0.6667, 0.1667, 0.2531], ["H", 0.8333, 0.5, 0.2531], ["H", 0.0, 0.8333, 0.2531], ["H", 1.0, 0.3333, 0.2531], ["O", 0.5587, 0.5725, 0.6229], ["O", 0.0531, 0.1585, 0.8897], ["O", 0.8788, 0.9123, 0.6894], ["O", 0.7464, 0.865, 0.9622], ["O", 0.7919, 0.2449, 0.7781], ["Si", 0.9531, 0.4891, 0.6567], ["O", 0.7646, 0.222, 0.7232], ["O", 0.9021, 0.3565, 0.678], ["O", 0.0609, 0.6714, 0.7802], ["O", 0.7392, 0.9904, 0.8153], ["O", 0.3324, 0.1887, 0.7649], ["In", 0.8982, 0.1353, 0.7901], ["O", 0.1662, 0.8261, 0.6285], ["O", 0.9902, 0.3283, 0.9177], ["Si", 0.7022, 0.8158, 0.9301], ["O", 0.6029, 0.2823, 0.754], ["Si", 0.2556, 0.5128, 0.6488], ["Si", 0.7594, 0.2231, 0.6897], ["Si", 0.9849, 0.3231, 0.9514], ["O", 0.6429, 0.0823, 0.9163], ["Si", 0.6368, 0.3406, 0.6525], ["O", 0.4544, 0.9635, 0.9582], ["O", 0.2945, 0.2568, 0.8676], ["O", 0.1807, 0.0038, 0.8924], ["O", 0.088, 0.3982, 0.8673], ["O", 0.9759, 0.3083, 0.8183], ["O", 0.1697, 0.2154, 0.6731], ["O", 0.7496, 0.4701, 0.9072], ["Si", 0.365, 0.3632, 0.9386], ["Si", 0.5379, 0.5429, 0.6563], ["O", 0.767, 0.4934, 0.8042], ["O", 0.4926, 0.6277, 0.9724], ["Si", 0.1968, 0.1593, 0.8925], ["Si", 0.3053, 0.9691, 0.8973], ["O", 0.8372, 0.1636, 0.8767], ["O", 0.1566, 0.9237, 0.6757], ["Si", 0.2955, 0.8277, 0.9481], ["O", 0.2505, 0.4845, 0.8217], ["O", 0.2394, 0.3602, 0.7573], ["In", 0.2457, 0.6473, 0.7102], ["O", 0.0102, 0.4732, 0.9627], ["O", 0.0203, 0.4845, 0.6266], ["O", 0.1063, 0.0953, 0.7336], ["Si", 0.789, 0.6187, 0.8249], ["Si", 0.4609, 0.2691, 0.7423], ["O", 0.6949, 0.6845, 0.8144], ["O", 0.4792, 0.6015, 0.7747], ["O", 0.0666, 0.5692, 0.8296], ["O", 0.4834, 0.4251, 0.7372], ["O", 0.2311, 0.8468, 0.8187], ["Si", 0.7009, 0.027, 0.6442], ["Si", 0.7113, 0.4288, 0.8739], ["In", 0.6575, 0.8006, 0.7862], ["Si", 0.416, 0.6361, 0.9444], ["O", 0.5321, 0.7548, 0.9247], ["Si", 0.7139, 0.0311, 0.8924], ["O", 0.1938, 0.3643, 0.6282], ["O", 0.5086, 0.7696, 0.8207], ["O", 0.7279, 0.0718, 0.6766], ["In", 0.225, 0.1045, 0.6985], ["O", 0.313, 0.693, 0.9579], ["O", 0.0763, 0.1284, 0.7867], ["In", 0.8116, 0.3504, 0.8183], ["O", 0.5941, 0.2331, 0.9598], ["O", 0.7367, 0.6948, 0.9216], ["In", 0.3392, 0.8387, 0.6524], ["O", 0.5253, 0.437, 0.9286], ["O", 0.9574, 0.7338, 0.8247], ["O", 0.6666, 0.677, 0.6711], ["In", 0.455, 0.5581, 0.8194], ["Si", 0.5453, 0.111, 0.9371], ["Si", 0.0808, 0.707, 0.8134], ["O", 0.174, 0.8345, 0.964], ["O", 0.7413, 0.5431, 0.9636], ["Si", 0.1885, 0.1945, 0.7623], ["O", 0.8022, 0.3684, 0.8602], ["Si", 0.0537, 0.8016, 0.6556], ["O", 0.8039, 0.1581, 0.6255], ["O", 0.394, 0.8229, 0.6897], ["O", 0.1054, 0.2926, 0.9635], ["Si", 0.7595, 0.311, 0.7505], ["O", 0.8719, 0.4737, 0.7463], ["O", 0.9119, 0.7982, 0.6429], ["O", 0.5802, 0.2575, 0.6229], ["O", 0.3534, 0.9402, 0.8677], ["O", 0.1563, 0.5263, 0.6712], ["O", 0.7956, 0.4639, 0.6459], ["O", 0.8359, 0.1959, 0.9628], ["O", 0.3184, 0.6521, 0.6275], ["Si", 0.105, 0.4432, 0.8345], ["O", 0.0281, 0.0864, 0.6255], ["Si", 0.9839, 0.6423, 0.7497], ["O", 0.1024, 0.6839, 0.7261], ["Si", 0.9948, 0.2671, 0.8876], ["O", 0.3223, 0.4833, 0.9315], ["O", 0.6316, 0.237, 0.6766], ["Si", 0.6935, 0.5364, 0.9308], ["O", 0.7751, 0.9442, 0.9085], ["O", 0.7951, 0.9518, 0.7599], ["O", 0.4678, 0.3875, 0.8243], ["O", 0.5108, 0.0063, 0.8237], ["O", 0.7303, 0.8931, 0.6389], ["In", 0.9103, 0.9067, 0.7327], ["Si", 0.5946, 0.9268, 0.8334], ["O", 0.302, 0.1944, 0.6273], ["Si", 0.4207, 0.2718, 0.8478], ["O", 0.5476, 0.3072, 0.8697], ["Si", 0.3931, 0.4957, 0.7487], ["O", 0.9053, 0.7316, 0.7456], ["O", 0.5421, 0.4037, 0.6637], ["O", 0.3642, 0.3271, 0.972], ["O", 0.6109, 0.9348, 0.8673], ["O", 0.4158, 0.1794, 0.7136], ["O", 0.388, 0.5222, 0.6649], ["O", 0.2724, 0.829, 0.9151], ["O", 0.3719, 0.5837, 0.7249], ["O", 0.2629, 0.2223, 0.9229], ["Si", 0.1713, 0.2032, 0.6403], ["O", 0.7395, 0.5697, 0.8572], ["Si", 0.7999, 0.8248, 0.6625], ["Si", 0.3589, 0.9771, 0.8346], ["O", 0.0143, 0.6509, 0.6678], ["O", 0.4214, 0.0964, 0.9166], ["O", 0.5383, 0.9709, 0.6305], ["O", 0.3605, 0.1221, 0.8317]]}, "definitions": "The barrier for holes is the channel's valence edge less the insulator's, and that for electrons is the insulator's conduction edge less the channel's. By our own rule, the glass's valence edge passes over one filled level for every 20 anions, which in oxides usually puts it 0.2 to 0.7 eV under the highest, and with nitrogen can put it further. Its conduction edge passes over up to as many empty levels that are spread over fewer than ten atoms.", "run_times": ["r²SCAN and HSE06 on the channel's crystal (4 atoms): 11 s on 16 vCPUs (Intel Xeon).", "melt, quench and vibrations of the glass with PET-MAD, 6 runs (116 atoms): 4,463 to 4,695 s each on 4 vCPUs (AMD EPYC).", "r²SCAN relaxation of the glass in the DFT code, 6 runs (116 atoms): 132 to 743 s each on 16 vCPUs (AMD EPYC, Intel Xeon).", "levels of the glass in the DFT code, once with HSE06 and twice with dielectric-dependent PBE0, 6 runs (116 atoms): 223 to 407 s each on 16 vCPUs (AMD EPYC).", "melt and quench of the insulator on the channel with PET-MAD, 10 runs (293 atoms): 1,203 to 4,029 s each on 16 vCPUs (AMD EPYC).", "r²SCAN relaxation of the stack in the DFT code, 10 runs (383 atoms): 276 to 1,122 s each on 16 vCPUs (AMD EPYC, Intel Xeon)."]}